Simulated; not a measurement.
{"formula": "PtCu2Zn", "space_group": "P4/mmm", "property": "surface energy and work function", "of": {"face": "(1 0 0)", "termination": "half a plane of CuZn, with PtCu at 1.84 Å beneath it as cut"}, "method": {"name": "r²SCAN on a slab", "program": "dft", "known_error": "In our r²SCAN tests, work functions were 0.2 eV too low on average and up to 0.7 (37 faces of 16 crystals), and five elements' mean surface energies within 21% of measurement; compounds' are untested."}, "notes": ["The surface stress is rough: in our test on one face of a metal, it went from 0.8 to 1.9 N/m with the mesh and the thickness.", "The cut leaves half of one plane on each side, and a face that ends in a whole plane can have very different values.", "The cut breaks 28.7 Cu–Zn (2.64 Å), 14.3 Cu–Cu (2.61 Å), 14.3 Pt–Cu (2.64 Å) and 14.3 Pt–Zn (2.61 Å) bonds per nm², for the two new faces together.", "The slab is bare and stoichiometric. A learned potential (PET-OMat) chose its cut and starting positions, from which r²SCAN relaxed it. A reconstruction may have been missed, and no other thickness was tried.", "The values leave out spin–orbit coupling."], "structure": {"cell": {"a": 3.691, "c": 3.78}, "sites": [["Pt", "1a", 0, 0, 0], ["Cu", "2e", 0, 0.5, 0.5], ["Zn", "1c", 0.5, 0.5, 0]], "relaxed_in": "r²SCAN", "starting_structure": "a calculated one from the Open Quantum Materials Database", "slab": {"atoms": 32, "thickness_A": 14.8, "surface_cell": {"a": 5.28, "b": 5.28, "gamma": 88.6}}}, "values": {"surface_energy_J_per_m2": 1.94, "work_function_eV": 4.33, "tensile_surface_stress_averaged_over_directions_N_per_m": 1.3, "outer_atoms_move_out_from_slab_middle_A": {"Cu": -0.25, "Zn": -0.15}}, "ground_state": {"method": "r²SCAN", "program": "dft", "energy_above_hull_meV_per_atom": 0, "magnetic_order": "none"}, "notes_on_the_results": {"notes": ["Another cut of this face gives 1.86 J/m², as the mean of its two sides."]}, "run_times": {"this_property": ["The learned potential PET-OMat, first guess at the structure, which DFT may not use (4 atoms): 9 s on 4 vCPUs (AMD EPYC).", "The learned potential PET-OMat, screening and relaxations of candidate slabs, 3 runs (at most 112 atoms): from 25 s (1 face) to 2.6 min (13 faces) on 16 vCPUs, summing to 3.5 min.", "r²SCAN relaxation in a fixed cell, 4 runs (cell with vacuum, 4 steps): from 13 s (16 atoms, 100 k-points) to 32 s (32 atoms, 49 k-points) on 16 vCPUs (AMD EPYC), summing to 84 s.", "r²SCAN single point, 4 runs: from 12 s (8 atoms, 2,178 k-points) to 1.7 min (32 atoms, 121 k-points, cell with vacuum) on 16 vCPUs, summing to 2.8 min.", "r²SCAN single point, 4 runs: from 18 s (4 atoms, 4,050 k-points) to 80 s (4 atoms, 3,751 k-points) on 4 vCPUs, summing to 2.8 min.", "Together these used 2.2 vCPU-hours.", "These runs were for 4 cuts of its faces together."]}}